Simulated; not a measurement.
{"formula": "Sr3CrSbO7", "space_group": "I4mm", "property": "piezoelectric response", "method": {"name": "r²SCAN+U (U = 1 eV on Cr), from the Berry phases and stresses of strained cells, the Born charges and the vibrations at Γ, at 0 K, with those charges from Berry phases, and with the electronic permittivity in HSE06, in its magnetic order and averaged over that order's domains", "program": "dft", "known_error": "In our tests of r²SCAN on three crystals like wurtzite, d₃₃ was 2 to 20% from the measured one, and a soft crystal's coefficients, or those whose electrons' and atoms' parts largely cancel, can be much further off; none of those tests was on a magnet."}, "notes": ["Perturbation theory here doesn't take r²SCAN with spin, so the electronic permittivity, on which k² and g rest in part, is HSE06's. In our tests HSE06's electronic permittivity was 5% below the measured one in MnO, and 7 to 25% below PBEsol+U's in four oxides.", "The coefficients are the independent ones of one structural domain, in Voigt's notation, with x along a and y in the plane of a and b. e is for a held strain, and d for a free crystal. Both change sign in the inverted crystal.", "The values leave out spin–orbit coupling.", "The remaining notes are on the crystal's structure and ground state.", "In our tests on oxides, the gap in r²SCAN with a U missed measured ones by 0.5 eV on average, and was about as often too wide as too narrow.", "r²SCAN+U can choose the wrong magnetic order, or give one to a crystal that really has none."], "caution": "Some of these results are doubtful; see the notes after them.", "structure": {"cell": {"a": 3.942, "c": 20.743}, "sites": [["Sr", "2a", 0, 0, 0], ["Sr", "2a", 0, 0, 0.1628], ["Sr", "2a", 0, 0, 0.3712], ["Cr", "2a", 0, 0, 0.5773], ["Sb", "2a", 0, 0, 0.7765], ["O", "2a", 0, 0, 0.483], ["O", "2a", 0, 0, 0.6845], ["O", "2a", 0, 0, 0.8719], ["O", "4b", 0, 0.5, 0.0828], ["O", "4b", 0, 0.5, 0.2808]], "relaxed_in": "r²SCAN+U (U = 1 eV on Cr)", "starting_structure": "a calculated one, made by putting other elements into a structure from the Materials Project or the Crystallography Open Database and relaxing it with the learned potential PET-OMat"}, "values": {"largest_longitudinal_e_C_per_m2": 0.75, "largest_longitudinal_d_pC_per_N": 3.8, "largest_shear_d_pC_per_N": 5.3, "size_of_hydrostatic_d_pC_per_N": 3.2, "largest_longitudinal_g_mV_m_per_N": 33.2, "largest_thickness_coupling_k2_percent": 2.3, "largest_shear_thickness_coupling_k2_percent": 1.3, "largest_clamped_film_e31f_C_per_m2": 0.13, "largest_harvesting_figure_GPa": 0.13, "e_C_per_m2": {"e15": -0.37, "e31": -0.17, "e33": -0.75}, "d_pC_per_N": {"d15": -5.3, "d31": 0.3, "d33": -3.8}, "elastic_constants_GPa": {"C11": 289, "C12": 59.6, "C13": 72.8, "C33": 208, "C44": 69.2, "C66": 84.8}}, "ground_state": {"method": "r²SCAN+U", "program": "dft", "energy_above_hull_meV_per_atom": 22, "magnetic_order": "antiferromagnetic"}, "notes_on_the_results": {"notes": ["The longitudinal e is largest in size along c, at −0.75 C/m². Of that, −0.09 comes from the electrons with the atoms held, and −0.66 from the atoms' shifts, to which the vibration at 354 cm⁻¹ (70% O and 22% Sb, by kinetic energy) gives −0.35.", "A plate's most nearly longitudinal thickness vibration has a coupling k² of up to 2.3%, with the plate's normal along c. Along it, the static permittivity with the cell held is 12.7, and the stiffness against stretching is 208 GPa. A shear thickness vibration's k² is up to 1.3%, with the normal along any direction normal to c. Its motion is along (x, y, z) = (0.00, 0.00, 1.00) if the normal lies along x, with an e of 0.37 C/m² in size and a stiffness at zero field of 69.2 GPa. The static permittivity along that normal is 17.4.", "In a film that its substrate holds in the plane, the transverse coefficient e₃₁,f, which is the charge on its faces for a stretch in the plane, is up to 0.13 C/m² in size, with the film's normal along (x, y, z) = (0.50, 0.50, 0.71). With that normal, e₃₁,f is +0.13 C/m² for a stretch along (x, y, z) = (−0.50, −0.50, 0.70), against +0.08 for one across that. Of the +0.13, +0.01 comes from the electrons with the atoms held, and +0.12 from the atoms' shifts, to which the vibration at 166 cm⁻¹ (49% O, 26% Sr and 24% Cr, by kinetic energy) gives +0.35. The harvesting figure e₃₁,f²/ε is up to 0.13 GPa, with the normal along (x, y, z) = (0.47, 0.47, 0.75), where the film's relative permittivity is 15.0.", "In size, the largest longitudinal d is 3.8 pC/N, along c. The largest voltage coefficient g of a plate with electrodes on its faces, which is d over the free crystal's permittivity, both along its normal, is 33.2 mV m/N, along c. The largest shear coefficient of any cut is 5.3 pC/N in size, with the field along any direction normal to c, and the shear in a plane that contains the field. The hydrostatic coefficient, which is the polarisation that an equal pressure on all sides gives, is 3.2 pC/N in size. For a field along the polar axis, in whichever sense gives the larger result, the least of the three principal strain coefficients is −0.3 pC/N. That is no further from zero than its error of 0.8 pC/N, so its sign isn't settled.", "For comparison, the crystal was relaxed again and calculated wholly in PBEsol, with a U of 2.8 eV on Cr. Its volume there is 0.9% smaller. Its gap on the k-mesh is then 0.44 eV. That gives a largest longitudinal e of 0.86 C/m² and d of 4.4 pC/N. That relaxation, and any run in PBEsol with phonons or Berry phases, count in this record's times, but not in its values."]}, "run_times": {"this_property": ["r²SCAN+U finite-difference Γ-point phonons with their ground state (24 atoms, 72 k-points, spin-polarised): 13 min on 16 vCPUs (AMD EPYC).", "r²SCAN+U single point with Berry-phase polarisation, 38 runs (24 atoms, spin-polarised): from 45 s to 5.7 min (both of those: 7×7×7 k-mesh) on 16 vCPUs, summing to 59 min.", "HSE06 single point (24 atoms, 36 k-points, spin-polarised): 87 s on 16 vCPUs (AMD EPYC).", "HSE06 DFPT permittivity and Born charges with their ground state (24 atoms, 36 k-points, further k-points of its own for the field's response, spin-polarised): 6.4 min on 32 vCPUs (AMD EPYC).", "PBEsol+U single point, 4 runs (24 atoms, spin-polarised): from 14 s (20 k-points, light settings) to 29 s (36 k-points) on 4 vCPUs (AMD EPYC), summing to 79 s.", "PBEsol+U single point, 2 runs (24 atoms, spin-polarised): 29 s (189 k-points) and 30 s (160 k-points) on 16 vCPUs (AMD EPYC).", "PBEsol+U search for the lowest filling of the orbitals, 2 runs (24 atoms, 15 k-points, spin-polarised, light settings): 11 to 14 s each on 4 vCPUs (AMD EPYC).", "PBEsol+U relaxation (24 atoms, 72 k-points, spin-polarised, 8 steps): 37 s on 16 vCPUs (AMD EPYC).", "PBEsol+U single point with band energies, 2 runs (24 atoms, 189 k-points, spin-polarised): 26 s (bands at 10 k-points) and 44 s (bands at 80 k-points) on 16 vCPUs (AMD EPYC).", "PBEsol+U DFPT Γ-point phonons, permittivity and Born charges with their ground state (24 atoms, 189 k-points, further k-points of its own for the field's response, spin-polarised): 6.8 min on 16 vCPUs (AMD EPYC).", "PBEsol+U single point with Berry-phase polarisation, 7 runs (24 atoms, 8×8×8 k-mesh, spin-polarised): 43 s to 1.9 min each on 16 vCPUs (AMD EPYC), summing to 8.5 min.", "Together these used 28 vCPU-hours."]}}